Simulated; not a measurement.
{"formula": "Ca5Au4Ga", "space_group": "P4/mmm", "property": "optical response and colour of a metal", "method": {"name": "r²SCAN", "program": "dft", "known_error": "In our tests on 21 metals, its reflectance near 633 nm missed the measured one by 4 percentage points in the median, but by 19 to 28 in copper, TiN and AuAl₂, and in an earlier test by 38 in VN."}, "notes": ["The spectrum is that of independent particles, without local fields or spin–orbit coupling. The free electrons' damping isn't calculated, but taken as 0.1 eV. The transitions between bands are smeared by 0.1 eV, and their lifetimes, which would smooth peaks and dips, are left out.", "A reflectance is a flat surface's at normal incidence, and the colour is that of its mirror reflection in daylight. They and ε are means over polarisations. The film is free-standing and has that mean ε, and the sunlight is AM1.5G. The sphere is far smaller than the wavelength, and a value for a range is a mean over photon energy. The dip is the lowest clear local minimum from 390 to 750 nm, and its place is only rough.", "r²SCAN puts the filled d bands of Au too high, so any transitions from them begin too low, in a true metal by some tenths of an eV.", "The lowest plasmon is taken as the first energy at which ε₁ rises through zero with an ε₂ under 2, or under 5 if that zero is sharp. The strongest peak of energy loss can lie far higher. Over 8 eV ε₁ often grazes zero, so the plasmon can be many eV wide, and another zero could have counted. Its energy hasn't been tested against measurement."], "values": {"unscreened_plasma_energy_of_free_electrons_eV": 6.0, "least_unscreened_plasma_energy_over_polarisations_eV": 5.17, "polarisation_of_plasmon_and_onset": "across c", "lowest_plasmon_eV": 10.91, "interband_onset_eV": null, "reflectance_percent": {"450 nm": 42, "550 nm": 50, "633 nm": 67, "650 nm": 71}, "permittivity_at_633_nm": {"ε1": -6.7, "ε2": 4.6}, "dip_in_reflectance": {"wavelength_nm": 410, "reflectance_percent": 39}, "interband_ε2": {"0.5 eV": 57, "0.75 eV": 29, "1 eV": 12, "1.25 eV": 6.3, "1.5 eV": 4.9, "2 eV": 4.1, "3 eV": 6.0, "5 eV": 5.1}, "plasmonic_quality_−ε1/ε2_at_633_nm": 1.5, "colour_CIELAB": {"L*": 77, "a*": 9, "b*": 10, "C*": 14}, "sunlight_absorbed_by_an_opaque_piece_percent": 28, "daylight_through_a_10_nm_film_percent": 57, "width_of_hyperbolic_range_eV": 0.0, "absorption_of_a_small_sphere_in_water_um2_per_um3": {"400 to 700 nm": 40, "700 to 1350 nm": 3.8}, "mean_interband_ε2_from_800_to_2500_nm": 19}, "structure": {"cell": {"a": 3.592, "c": 18.34}, "sites": [["Ca", "1a", 0, 0, 0], ["Ca", "2g", 0, 0, 0.198], ["Ca", "2g", 0, 0, 0.3961], ["Au", "2h", 0.5, 0.5, 0.0985], ["Au", "2h", 0.5, 0.5, 0.2982], ["Ga", "1d", 0.5, 0.5, 0.5]], "relaxed_in": "r²SCAN", "starting_structure": "a calculated one from the Alexandria database"}, "ground_state": {"method": "r²SCAN", "program": "dft", "energy_above_hull_meV_per_atom": 42, "magnetic_order": "none"}, "notes_on_the_results": {"notes": ["The free electrons' plasma energy is 6.00 eV (6.4 across c and 5.2 along c). The plasmon is given for light polarised across c, where the crystal conducts best. That polarisation's ε₁ first rises through zero at 2.40 eV, but with an ε₂ of 6.7 that is too damped to count as a plasmon. The lowest zero that is sharp, or has little loss, is the plasmon at 10.91 eV.", "Up to 8 eV, the mean ε₂ of the transitions between bands has local peaks of 6.9 at 2.6 eV and 5.4 at 5.1 eV. For light polarised across c, the ε₂ of the transitions between bands is already over 1 at 0.3 eV, the lowest energy that is looked at, so no onset is given. A clear window, in which it stays under 1 just above the plasmon, is looked for only where the plasmon lies under 5 eV.", "At 633 nm, by axis, ε is −5.1 + 4.3i across c and −9.9 + 5.2i along c. Depending on the polarisation, it reflects 63% across c and 77% along c, a contrast of 14 points.", "Between 0.5 and 5 eV, a small sphere of it in water absorbs with its most prominent peak at 3.81 eV, where its cross-section for each volume is 77 μm² per μm³ and ε is −1.9 + 3.4i for the polarisation that absorbs most. The sphere's plasmon needs ε₁ near −3.5 and a small ε₂.", "From 2.91 eV to 3.25 eV, ε₁ is negative for one polarisation and positive for another, and that is the widest of several such stretches. But to count as hyperbolic it has to be larger in size than ε₂ in both, and no such range is 0.05 eV wide. Within that stretch it comes nearest at 3.08 eV, where ε is −2.1 + 6.5i across c and 0.56 + 5.7i along c."]}, "run_times": {"this_property": ["r²SCAN single point with independent-particle optics (10 atoms, 288 k-points, 165 bands, k·p interpolation between the k-points): 2.3 min on 4 vCPUs (AMD EPYC)."]}}